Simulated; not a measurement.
{"formula": "RbSc2Cl6", "space_group": "C2/m", "property": "band gap", "method": {"name": "HSE06, without phonons or spin–orbit coupling", "program": "dft", "known_error": "We have no test on such magnets, and in our tests on 44 magnetic insulators of 3d metals HSE06 missed the measured gap by 0.7 eV on average."}, "notes": ["Whether the gap is direct is judged in the zone of the magnetic cell, which is twice as large as the crystal's primitive cell and folds its bands.", "The remaining notes are on the crystal's structure and ground state.", "r²SCAN+rVV10 can choose the wrong magnetic order, or give one to a crystal that really has none."], "structure": {"cell": {"a": 6.482, "b": 10.959, "c": 7.494, "beta": 92.15}, "sites": [["Rb", "2a", 0, 0, 0], ["Sc", "4h", 0, 0.3472, 0.5], ["Cl", "4i", 0.3736, 0, 0.7196], ["Cl", "8j", 0.1714, 0.178, 0.3136]], "relaxed_in": "r²SCAN+rVV10", "starting_structure": "a calculated one from the Alexandria database"}, "values": {"band_gap_eV": 1.65, "gap_type": "indirect, but nearly direct", "least_direct_gap_eV": 1.67, "sizes_of_the_largest_moments_within_atomic_spheres_μB": {"Sc": 0.31}}, "ground_state": {"method": "r²SCAN+rVV10", "program": "dft", "energy_above_hull_meV_per_atom": 21, "band_gap_eV": 0.78, "magnetic_order": "antiferromagnetic"}, "notes_on_the_results": {"notes": ["The remaining notes are on the crystal's structure and ground state.", "The crystal's relaxation began in space group P-31m with 9 atoms in the primitive cell, and didn't keep that symmetry."]}, "run_times": {"this_property": ["HSE06 single point with band energies (18 atoms, 20 k-points, bands at 8 k-points, spin-polarised): 28 s on 32 vCPUs (AMD EPYC)."]}}